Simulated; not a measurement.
{"formula": "Ni5Pt7", "space_group": "Pmm2", "property": "electric field gradients and quadrupole couplings", "method": {"name": "r²SCAN", "program": "our DFT code", "known_error": "These runs use our DFT code's usual PAW data, as the ground state did."}, "notes": ["The gradients are for atoms at rest. Vzz is the tensor's principal value of largest size. A coupling is the size of eQVzz/h, for the isotope's tabulated quadrupole moment Q (Stone, IAEA, INDC(NDS)-0833, 2021). A site's number counts its element's sites in the structure's order.", "Spin–orbit coupling is left out, which can move the gradients at and beside Pt. In our tests it moved some heavy elements' by next to nothing, and Bi's in Bi₂Se₃ by over half.", "The gradients are those of the magnetic state, whose order, uneven filling of the orbitals or slight distortion can give a site a gradient or an asymmetry that the structure's symmetry forbids. Where it makes a site's atoms differ, the largest is given. An NQR line leaves out the hyperfine field of that order, which would split it.", "The remaining notes are on the crystal's structure and ground state.", "r²SCAN can give a metal moments that are too large, or that the real one lacks, and can choose the wrong order."], "caution": "Some of these results are doubtful; see the notes after them.", "values": {"sites": {"Ni1": {"Vzz_1e21_V_per_m2": 2.08, "asymmetry": 0.07, "isotope": "61Ni", "quadrupole_coupling_size_MHz": 8.16, "highest_NQR_line_MHz": 4.08}, "Ni2": {"Vzz_1e21_V_per_m2": 2.57, "asymmetry": 0.14, "isotope": "61Ni", "quadrupole_coupling_size_MHz": 10.0, "highest_NQR_line_MHz": 5.04}, "Ni3": {"Vzz_1e21_V_per_m2": 3.21, "asymmetry": 0.12, "isotope": "61Ni", "quadrupole_coupling_size_MHz": 12.6, "highest_NQR_line_MHz": 6.31}, "Pt1": {"Vzz_1e21_V_per_m2": 3.32, "asymmetry": 0.36, "Vzz_axis": "along b (towards a neighbouring Ni)"}, "Pt2": {"Vzz_1e21_V_per_m2": -2.55, "asymmetry": 0.63, "Vzz_axis": "along a (towards a neighbouring Pt)"}, "Pt3": {"Vzz_1e21_V_per_m2": 3.32, "asymmetry": 0.37, "Vzz_axis": "along c"}, "Pt4": {"Vzz_1e21_V_per_m2": 4.51, "asymmetry": 0.9, "Vzz_axis": "at 40° to its shortest bond (to Ni)"}, "Pt5": {"Vzz_1e21_V_per_m2": 3.4, "asymmetry": 0.44, "Vzz_axis": "at 34° to its shortest bond (to Ni)"}}}, "structure": {"cell": {"a": 2.718, "b": 8.051, "c": 7.502}, "sites": [["Ni", "1a", 0, 0, 0], ["Ni", "2g", 0, 0.3278, 0.4874], ["Ni", "2h", 0.5, 0.1618, 0.2356], ["Pt", "1a", 0, 0, 0.4666], ["Pt", "1d", 0.5, 0.5, 0.262], ["Pt", "1d", 0.5, 0.5, 0.726], ["Pt", "2g", 0, 0.3216, 1.0023], ["Pt", "2h", 0.5, 0.1662, 0.7352]], "relaxed_in": "r²SCAN", "starting_structure": "a calculated one from the Alexandria database"}, "ground_state": {"method": "r²SCAN", "program": "our DFT code", "energy_above_hull_meV_per_atom": 30, "magnetic_order": "ferromagnetic"}, "notes_on_the_results": {"notes": ["At Pt3, a coarser mesh of k-points changes the gradient by 9%.", "At Pt5, a coarser mesh of k-points changes the gradient by 7%.", "By Löwdin's projections in our DFT code, Pt1's d orbitals hold 9.01 electrons, and dxy + dx²−y² − (dxz + dyz)/2 − dz² is −0.05, with z along the axis of Vzz; Pt4's d orbitals hold 9.01 electrons, and dxy + dx²−y² − (dxz + dyz)/2 − dz² is −0.03, with z along the axis of Vzz; Pt5's d orbitals hold 9.01 electrons, and dxy + dx²−y² − (dxz + dyz)/2 − dz² is −0.06, with z along the axis of Vzz. These counts move charge from anions to cations, so they compare only between sites with like neighbours, and to about 0.03 electron. A positive imbalance makes Vzz more positive, but uneven p orbitals, which aren't counted, often outweigh it.", "The gradient at Pt1, Pt2, Pt3, Pt4 and Pt5 is what is left of large parts that cancel.", "The gradient at Ni1, Ni2 and Ni3 is less sure than the known error says. In our repeats of gradients over 0.3 × 10²¹ V/m² that passed our other checks, our DFT code's and VASP's sizes differed by over a quarter at 17 of 48 sites of Ni, against 4% of the sites of most other elements.", "At Ni1, Ni2 and Ni3, a coarser mesh of k-points may change the gradient by up to a quarter, or by 0.04 × 10²¹ V/m² where it is small.", "We haven't compared a gradient at Pt1, Pt2, Pt3, Pt4 and Pt5 with measurement, so the known error doesn't cover it.", "Where the asymmetry is near 1, Vzz's sign and axis say little."]}, "run_times": {"this_property": ["Our DFT code, r²SCAN single point with electric field gradients (12 atoms, 1,152 k-points, spin-polarised): 3.1 min on 16 vCPUs (Intel Xeon).", "Our DFT code, r²SCAN single point with electric field gradients on a coarser k-mesh as a check (12 atoms, 560 k-points, spin-polarised): 2.5 min on 16 vCPUs (Intel Xeon).", "Our DFT code, r²SCAN single point (12 atoms, 560 k-points, spin-polarised): 2.8 min on 16 vCPUs (Intel Xeon).", "Together these used 2.3 vCPU-hours."]}}